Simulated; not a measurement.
{"material": "amorphous SiO₂/largely crystalline HfO₂ with an oxide layer of 50% Sc and 50% W", "family": "dipole layers between amorphous silica and largely crystalline hafnia", "design": {"dopant": "W", "codopant": "Sc", "share": 50}, "added_cations_1e14_per_cm2": {"Sc": 3.63, "W": 3.63}, "method": "Learned potentials made this structure. NEP89 quenched the two films, and PET-MAD relaxed them, and then, with every mass set to 25 u, melted the middle of the stack at 5000 K, held it at 3200 K for 4.5 ps, cooled it to 1400 K in 9 ps and then to 100 K, and relaxed it. r²SCAN at 500 eV (PAW, Γ point, dipole correction) then relaxed it for up to 12 steps, towards 0.12 eV/Å. Atoms tagged 0 stayed where the potentials put them, and those tagged 2 moved as one body. The undoped stacks' and crystalline oxides' values were calculated beforehand in the DFT code, with the same PAW files. A threshold shift is the vacuum step of a blank, which is the same stack with a layer of HfO₂, less this stack's.", "check_against_measurements": "This method missed its check: for six elements, differences between mean shifts were 0.32 V off, where 0.25 was allowed and predicting no change gives 0.44. That supports a large change's direction, and not its size. The other quantities are unchecked. Measured with Sc alone, in other stacks: −0.05 V for a whole film of its oxide, with fixed charge taken out (Adachi et al., ECS Transactions 11(4), 157, 2007). No measured shift was compared for W.", "limits": "There is no silicon channel, gate metal or fixed charge, and the layer was put at the interface by hand. The potentials have no explicit long-range electrostatics. PET-MAD's energies favour large dipoles more than r²SCAN's do, so it probably exaggerates differences between layers. The slab's free faces can set its gap. The melt's height is fixed by an assumed volume for each oxide, which the added thickness mostly repeats.", "note": "This is one small glass. Its step scatters from glass to glass by 0.6 to 1.2 V, depending on the layer, so only the mean of many is a prediction. A state's shares are as the DFT code divides it among the atoms, and another division would give other shares.", "zero_of_the_shifts": "The blank only adds HfO₂ to HfO₂, which should shift nothing, yet its vacuum step lies 0.26 ± 0.05 V from that of the stack with no layer, for an unknown cause. So the zero of these shifts is unsure by about that much, and those from the blank were mostly more negative than the measured ones. This layer's mean shift is negative from the blank and positive from the stack with no layer, so the calculation doesn't show which way it moves a threshold.", "threshold_shift_of_all_cells_V": {"mean": -0.121, "standard_error": 0.074, "cells": 128, "mean_from_the_stack_with_no_layer": 0.144}, "r2SCAN": {"vacuum_step_hafnia_less_silica_eV": -0.888, "slab_gap_eV": 2.677, "highest_filled_state_shares": {"O": 0.95, "Si": 0.0, "Hf": 0.05, "W": 0.0, "Sc": 0.0}, "lowest_empty_state_shares": {"O": 0.39, "Si": 0.0, "Hf": 0.05, "W": 0.54, "Sc": 0.02}, "threshold_shift_V": -0.682, "largest_force_left_eV_per_angstrom": 0.09, "dopants": {"Sc": {"effective_coordination_number": 4.24, "oxygen_bond_angstrom": 2.036, "share_of_its_oxygens_on_Si": 0.35, "share_of_its_oxygens_on_Hf": 0.47}, "W": {"effective_coordination_number": 4.49, "oxygen_bond_angstrom": 1.837, "share_of_its_oxygens_on_Si": 0.0, "share_of_its_oxygens_on_Hf": 0.72}}, "Si_O_Si_bridges": 45, "oxygens_on_one_Si": 6, "O_O_bonds": 0}, "structure_from_the_learned_potentials": {"cell_angstrom": [10.5, 10.5, 30.0], "elements": "O Si Si O O Si Si O O Si O O O O O O Si Si O O O O O Si O O O O O Si O O Si Si Si O O O O O Si O Si O O Si O Si O O O O O O Si Si Si O Si O Si O O O O O Si Si Si O O O O O O O Hf O O Hf Hf O Hf O Hf O O Hf O O O Hf O O Hf O Hf O O Hf O O O O Hf O O O Hf Hf O O O Hf O Hf O Hf O O O Hf O Hf O Hf O O O Hf O O Hf O O Hf O Hf O O O Hf O O W O O O O O O O O O Sc O W O Sc W O Sc O Sc O O W O O O", "tags": "01110110100100100000110011110000010110001101001101000110001101001101100012212112121121211212222111121122221221122221211121122112121112212211212211111111111111111111111111", "positions_angstrom": [[3.617, 1.126, 7.542], [1.108, 0.426, 11.146], [8.095, 0.779, 12.212], [8.48, 1.177, 10.66], [2.63, 7.328, 5.716], [6.936, 5.556, 11.809], [2.723, 2.605, 11.65], [6.095, 4.151, 5.953], [2.106, 7.808, 16.184], [1.507, 3.139, 6.338], [9.418, 0.23, 6.17], [1.984, 7.981, 10.27], [2.141, 4.634, 6.1], [0.182, 6.115, 6.162], [6.05, 2.677, 10.252], [10.441, 2.784, 6.006], [6.279, 2.517, 6.143], [1.749, 6.162, 6.492], [7.219, 9.412, 7.021], [8.988, 1.961, 8.092], [1.461, 1.642, 12.237], [10.245, 3.908, 12.956], [2.459, 2.173, 5.442], [8.832, 9.543, 7.122], [6.276, 4.162, 12.349], [4.426, 8.46, 11.182], [9.21, 7.712, 10.898], [2.198, 4.098, 11.8], [9.32, 8.074, 6.726], [2.61, 7.685, 8.811], [4.846, 8.746, 6.483], [6.202, 2.205, 7.742], [6.778, 5.261, 6.943], [9.374, 8.797, 12.048], [9.443, 6.507, 7.098], [0.413, 1.053, 9.827], [6.674, 1.588, 12.597], [1.699, 2.822, 7.933], [9.465, 6.393, 8.729], [7.808, 2.2, 5.691], [0.836, 4.903, 12.281], [5.868, 6.329, 10.883], [3.26, 8.761, 6.259], [0.277, 5.541, 10.889], [5.09, 1.649, 5.426], [9.194, 1.832, 6.468], [2.832, 2.024, 10.139], [2.848, 8.729, 11.463], [9.324, 9.931, 8.621], [8.208, 5.281, 10.844], [3.969, 6.852, 9.125], [2.619, 8.9, 7.737], [6.53, 4.688, 8.443], [1.21, 6.011, 13.36], [5.772, 2.734, 11.818], [3.077, 2.262, 8.569], [6.088, 8.315, 7.389], [6.265, 6.781, 6.898], [9.436, 6.21, 10.323], [2.554, 10.257, 11.01], [3.602, 1.123, 5.912], [4.233, 2.443, 12.271], [8.343, 5.433, 6.599], [1.749, 6.509, 8.099], [7.98, 9.647, 12.2], [0.056, 9.865, 11.753], [5.746, 3.326, 8.82], [9.378, 0.924, 9.305], [5.115, 7.487, 10.089], [5.972, 8.356, 9.021], [3.092, 10.142, 5.409], [4.138, 3.494, 8.67], [6.806, 6.109, 20.915], [0.307, 7.93, 22.568], [0.356, 9.681, 24.522], [9.697, 1.624, 19.284], [1.722, 9.679, 23.048], [3.978, 4.988, 20.167], [7.614, 6.169, 16.495], [6.971, 2.673, 23.066], [1.839, 0.888, 19.984], [5.559, 0.928, 22.578], [8.437, 0.048, 19.284], [3.75, 0.567, 19.604], [9.562, 4.424, 24.158], [8.777, 3.774, 17.652], [8.414, 9.677, 24.588], [1.996, 4.586, 20.013], [1.364, 6.24, 20.874], [8.082, 4.422, 22.779], [0.695, 9.899, 15.593], [6.97, 6.174, 23.066], [3.157, 9.678, 24.582], [8.416, 6.177, 24.588], [1.721, 2.678, 23.045], [7.123, 0.792, 15.488], [6.139, 7.906, 20.404], [10.078, 1.941, 15.991], [6.19, 2.856, 17.097], [6.974, 9.675, 23.061], [4.648, 7.441, 19.243], [6.664, 9.797, 20.944], [5.6, 2.673, 24.538], [5.555, 4.422, 22.58], [1.72, 6.18, 23.047], [2.837, 7.93, 22.764], [7.41, 3.946, 15.167], [8.085, 7.925, 22.774], [9.561, 7.926, 24.158], [5.575, 1.071, 20.424], [0.618, 4.479, 18.493], [5.556, 7.918, 22.579], [8.415, 2.672, 24.591], [9.563, 0.926, 24.157], [5.601, 6.171, 24.538], [0.423, 8.054, 20.317], [0.305, 4.428, 22.566], [4.108, 1.992, 17.759], [9.833, 6.974, 18.651], [9.002, 9.853, 17.507], [0.358, 2.679, 24.523], [8.478, 7.862, 17.466], [1.798, 2.724, 20.856], [4.304, 4.427, 24.16], [5.6, 9.675, 24.529], [5.808, 4.325, 20.463], [1.615, 9.612, 20.883], [2.839, 0.927, 22.762], [1.013, 0.22, 18.222], [4.304, 7.926, 24.16], [4.194, 2.246, 15.689], [8.016, 8.594, 15.5], [0.099, 2.571, 17.816], [2.835, 4.431, 22.764], [0.357, 6.177, 24.524], [8.464, 6.941, 14.625], [0.31, 0.933, 22.566], [4.305, 0.926, 24.158], [1.392, 8.277, 18.432], [3.306, 10.453, 16.926], [8.088, 0.925, 22.771], [0.898, 6.382, 17.378], [3.158, 2.678, 24.574], [3.158, 6.18, 24.579], [7.285, 4.299, 16.926], [6.809, 2.648, 20.99], [3.96, 4.137, 17.274], [6.166, 5.104, 18.443], [2.604, 6.001, 18.421], [2.005, 2.876, 14.511], [9.122, 1.084, 13.441], [6.623, 0.744, 18.822], [2.403, 8.491, 12.96], [10.094, 6.868, 15.881], [0.152, 2.346, 13.984], [2.181, 2.378, 18.231], [3.115, 3.94, 15.45], [7.354, 6.399, 13.108], [6.144, 2.263, 15.008], [4.404, 5.975, 18.103], [7.189, 8.316, 18.801], [8.881, 0.104, 15.547], [9.761, 8.075, 13.457], [1.237, 7.681, 14.277], [4.142, 4.766, 14.368], [4.889, 2.768, 19.441], [1.787, 9.533, 16.975], [9.355, 9.186, 20.372], [4.692, 6.689, 16.592], [1.789, 5.049, 16.035]]}, "structure_after_r2SCAN": {"cell_angstrom": [10.5, 10.5, 30.0], "elements": "O Si Si O O Si Si O O Si O O O O O O Si Si O O O O O Si O O O O O Si O O Si Si Si O O O O O Si O Si O O Si O Si O O O O O O Si Si Si O Si O Si O O O O O Si Si Si O O O O O O O Hf O O Hf Hf O Hf O Hf O O Hf O O O Hf O O Hf O Hf O O Hf O O O O Hf O O O Hf Hf O O O Hf O Hf O Hf O O O Hf O Hf O Hf O O O Hf O O Hf O O Hf O Hf O O O Hf O O W O O O O O O O O O Sc O W O Sc W O Sc O Sc O O W O O O", "tags": "01110110100100100000110011110000010110001101001101000110001101001101100012212112121121211212222111121122221221122221211121122112121112212211212211111111111111111111111111", "positions_angstrom": [[3.617, 1.126, 7.542], [1.155, 0.471, 11.083], [8.17, 0.847, 12.209], [8.508, 1.205, 10.645], [2.63, 7.328, 5.716], [6.967, 5.608, 11.828], [2.759, 2.653, 11.632], [6.095, 4.151, 5.953], [2.272, 7.836, 16.091], [1.507, 3.139, 6.338], [9.418, 0.23, 6.17], [2.004, 7.987, 10.277], [2.141, 4.634, 6.1], [0.182, 6.115, 6.162], [6.086, 2.708, 10.253], [10.441, 2.784, 6.006], [6.279, 2.517, 6.143], [1.749, 6.162, 6.492], [7.219, 9.412, 7.021], [8.988, 1.961, 8.092], [1.5, 1.672, 12.192], [10.365, 4.073, 12.994], [2.459, 2.173, 5.442], [8.832, 9.543, 7.122], [6.318, 4.202, 12.365], [4.447, 8.474, 11.168], [9.158, 7.795, 10.829], [2.235, 4.152, 11.69], [9.32, 8.074, 6.726], [2.61, 7.685, 8.811], [4.846, 8.746, 6.483], [6.202, 2.205, 7.742], [6.778, 5.261, 6.943], [9.423, 8.844, 11.997], [9.443, 6.507, 7.098], [0.434, 1.093, 9.778], [6.747, 1.655, 12.6], [1.699, 2.822, 7.933], [9.465, 6.393, 8.729], [7.808, 2.2, 5.691], [0.956, 5.028, 12.26], [5.885, 6.338, 10.884], [3.26, 8.761, 6.259], [0.314, 5.693, 10.919], [5.09, 1.649, 5.426], [9.194, 1.832, 6.468], [2.853, 2.035, 10.136], [2.878, 8.786, 11.43], [9.324, 9.931, 8.621], [8.247, 5.324, 10.876], [3.969, 6.852, 9.125], [2.619, 8.9, 7.737], [6.53, 4.688, 8.443], [1.473, 6.103, 13.306], [5.814, 2.78, 11.815], [3.077, 2.262, 8.569], [6.088, 8.315, 7.389], [6.265, 6.781, 6.898], [9.447, 6.274, 10.326], [2.586, 10.286, 10.898], [3.602, 1.123, 5.912], [4.273, 2.495, 12.244], [8.343, 5.433, 6.599], [1.749, 6.509, 8.099], [8.059, 9.717, 12.259], [0.1, 9.907, 11.684], [5.746, 3.326, 8.82], [9.394, 0.929, 9.292], [5.118, 7.483, 10.084], [5.972, 8.356, 9.021], [3.092, 10.142, 5.409], [4.138, 3.494, 8.67], [7.015, 6.266, 20.797], [0.545, 8.082, 22.449], [0.594, 9.833, 24.404], [10.019, 1.722, 19.184], [1.96, 9.831, 22.929], [4.197, 5.108, 20.054], [7.784, 6.3, 16.447], [7.209, 2.824, 22.947], [2.003, 1.019, 19.857], [5.797, 1.079, 22.459], [8.649, 0.194, 19.204], [3.941, 0.728, 19.468], [9.8, 4.576, 24.039], [8.982, 3.896, 17.536], [8.652, 9.829, 24.469], [2.205, 4.727, 19.963], [1.621, 6.413, 20.779], [8.32, 4.574, 22.66], [0.857, 9.923, 15.477], [7.209, 6.326, 22.947], [3.395, 9.829, 24.463], [8.654, 6.329, 24.469], [1.96, 2.83, 22.926], [7.326, 0.913, 15.446], [6.322, 8.048, 20.298], [10.277, 2.033, 15.908], [6.394, 2.975, 17.014], [7.212, 9.826, 22.943], [4.857, 7.532, 19.131], [6.891, 9.949, 20.827], [5.839, 2.825, 24.42], [5.793, 4.574, 22.461], [1.958, 6.331, 22.929], [3.075, 8.082, 22.645], [7.583, 4.086, 15.07], [8.323, 8.076, 22.656], [9.799, 8.078, 24.039], [5.776, 1.212, 20.313], [0.779, 4.599, 18.512], [5.794, 8.07, 22.46], [8.653, 2.824, 24.472], [9.801, 1.078, 24.038], [5.839, 6.323, 24.42], [0.649, 8.189, 20.21], [0.543, 4.58, 22.447], [4.313, 2.1, 17.676], [10.032, 7.088, 18.569], [9.205, 9.988, 17.435], [0.596, 2.831, 24.404], [8.688, 8.002, 17.391], [2.047, 2.847, 20.745], [4.542, 4.579, 24.041], [5.838, 9.827, 24.41], [6.034, 4.47, 20.349], [1.848, 9.746, 20.761], [3.077, 1.079, 22.643], [1.252, 0.27, 18.091], [4.542, 8.078, 24.041], [4.376, 2.369, 15.587], [8.227, 8.701, 15.425], [0.312, 2.747, 17.706], [3.073, 4.583, 22.645], [0.595, 6.329, 24.405], [8.576, 7.01, 14.577], [0.548, 1.084, 22.447], [4.543, 1.078, 24.04], [1.597, 8.363, 18.327], [3.513, 10.508, 16.765], [8.326, 1.077, 22.652], [1.061, 6.447, 17.298], [3.396, 2.83, 24.456], [3.396, 6.332, 24.46], [7.471, 4.424, 16.835], [7.027, 2.785, 20.864], [4.158, 4.259, 17.155], [6.366, 5.226, 18.34], [2.785, 6.086, 18.316], [2.208, 2.938, 14.32], [9.235, 1.214, 13.378], [6.832, 0.883, 18.715], [2.458, 8.679, 12.944], [10.255, 6.918, 15.787], [0.292, 2.457, 13.931], [2.372, 2.474, 18.082], [3.248, 3.995, 15.353], [7.388, 6.474, 13.108], [6.349, 2.364, 14.93], [4.586, 6.066, 17.992], [7.413, 8.456, 18.729], [9.079, 0.201, 15.48], [9.871, 8.053, 13.343], [1.336, 7.776, 14.232], [4.182, 4.957, 14.303], [5.091, 2.908, 19.336], [1.992, 9.6, 16.854], [9.588, 9.339, 20.26], [4.88, 6.816, 16.499], [1.828, 4.939, 16.043]]}, "run_times": ["melt and quench of 2 cells with the learned potential PET-MAD, 64 runs (170 atoms): 4,254 to 5,451 s each on 4 vCPUs (AMD EPYC).", "r²SCAN relaxation, 128 runs (170 atoms): 150 to 1,060 s each on 16 vCPUs (AMD EPYC, Intel Xeon).", "HSE06 single point, 4 runs (170 atoms): 448 to 1,343 s each on 16 vCPUs (AMD EPYC, Intel Xeon)."]}